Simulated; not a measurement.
{"fragment": "CH3O", "formula": "CH3O", "covered_by": "hfac*, 2 in the cell, or 1.3 a nm²", "abbreviations": {"hfac": "hexafluoroacetylacetonate, C5HO2F6"}, "face": "Ru(0001)", "about": "Part of a network of reactions for the thermal atomic layer deposition of Ru on itself. The slab was cut from the crystal at rev-vdW-DF2's lattice (a = 2.711, c = 4.276 Å), and is 6.4 Å thick, with its lowest 50% of atoms held. In rev-vdW-DF2's tests of this slab with Cl, CO and an adatom, a finer k-mesh than the energies' moved an energy of adsorption by up to 0.01 eV (0.5%), a wider cell (where the site was the same) by 0.01 eV (0.6%), and more held layers by 0.07 eV (3.3%), where the percentages are of those energies' mean size.", "method": "Plane-wave PAW DFT in our DFT code. rev-vdW-DF2 made the structures and vibrations, from starts that learned potentials proposed, and r²SCAN+rVV10, optB88-vdW and RPBE are single points on those structures. optB88-vdW is close kin to rev-vdW-DF2, so their agreement shows little. RPBE has no dispersion, so it binds large fragments too weakly, to the slab and to each other. A star marks what is adsorbed. Energies are electronic, with no zero-point energy unless they say so. PET-MAD ran with D3 dispersion. The slab is Ru100, with its lowest 50 atoms held, in a cell of 1.59 nm² by 25 Å, with a dipole correction. Its k-mesh is 2×2 shifted for structures and 3×3 shifted for energies, which are extrapolated from a Gaussian smearing of 0.2 eV. Each energy had a search for lower electronic states. rev-vdW-DF2's also tested for a magnet, and the other methods have spin only where it found one. In a bond or a structure the slab's atoms are marked (s) and the layer's (l), and z is from the slab's highest atom under the layer alone. Atoms count as bonded within 1.22 times the sum of their covalent radii plus 0.1 Å, and hollows of different stacking aren't told apart. Wavenumbers are with the slab held still, so by the reduced mass the stretch of a bond to one of its atoms is too low, by up to about half where that atom is much the lighter. The layer is held still too, so the stretch of a heavy atom's bond to one of its light atoms can be several times too low. The layer's copies are spectators, and whatever the equation names is added to them. Every structure has that same count, which stay whole on the slab but are arranged anew, and its energy is taken against the layer alone, as its own search arranged it, which needn't be the lowest way. What is added can squeeze the spectators into the rest of a small cell, which can cost more than on a wide face at this coverage. Only a metal atom that is added, bare or in a complex, may bond to spectators, and not if one of its ligands is their like. Any other bond to one counts as another species, and so as another step. Whether such a layer would form, or last at a process's temperature, isn't tested here.", "the_layer_alone_in_rev-vdW-DF2": {"copies_by_their_bonds": {"C to 1 Ru (×2); C to 2 Ru; O to 2 Ru (×2)": 2}}, "known_errors": ["Against 9 binding energies of H, O and small molecules on Ru, Rh and Ir, derived from measurements, the mean absolute error was 0.33 eV (29% of the mean size) in rev-vdW-DF2, 0.49 (43%) in r²SCAN+rVV10, 0.33 (29%) in optB88-vdW and 0.29 (25%) in RPBE. In rev-vdW-DF2, all of them were too strong. RPBE's error is mostly that of NH₃ and two alkanes, which it binds too weakly or not at all. In rev-vdW-DF2, 7 differences between them of over 0.2 eV (0.61 on average) were 25% off, and 100% had the right sign. So rev-vdW-DF2 missed our pass mark (0.2 eV and 25%, with differences under 50% off and 85% right in sign). Trends between faces are barely tested. No measured case had a halogen, a precursor or a large ligand, or was on Mo or a compound.", "That check is of clean faces. Among spectators only two values were checked, water's binding among O on Ru and CO's barrier to burning among O on Rh (with 0.44 of a layer, against the measured 0.5), and the mean absolute error was 0.18 eV (20% of the mean size) in rev-vdW-DF2, 0.33 (37%) in r²SCAN+rVV10, 0.18 (21%) in optB88-vdW and 0.27 (30%) in RPBE. These are too few for a pass.", "A lower arrangement may exist. A fragment that is no step's reactant has seldom had such a start.", "Of 161 random states and tops on covered faces, a search twice as long from another seed found one lower by over 0.1 eV for 29 (18%), by 1.12 eV at most, and only a higher one for 25. It found one for 1 of the 2 that had none.", "In 14 random cases with no spin in the narrower cells, VASP's r²SCAN+rVV10 gave the saddles' heights over their two ends within 0.008 eV of this program's on average (1.0% of their mean size), and 0.04 eV at worst."], "search": "The learned potential PET-MAD relaxed 73 starts, and then 32 changes to the lowest. Some were set aside, as it broke up (3 starts). Another learned potential relaxed the lowest again. DFT relaxed 4 of the proposed structures.", "reaction": "CH4(g) + H2O(g) → CH3O* + 1.5 H2(g)", "its_energy_eV": {"covered": {"rev-vdW-DF2": 0.14, "r²SCAN+rVV10": 0.17, "optB88-vdW": 0.05, "RPBE": 1.02, "range": "0.97 eV, 281% of their mean size (0.12 eV without RPBE)", "signs": "agree"}, "clean": {"rev-vdW-DF2": 0.34, "r²SCAN+rVV10": 0.32, "optB88-vdW": 0.28, "RPBE": 1.18}}, "rise_from_the_clean_face_eV": {"rev-vdW-DF2": -0.2, "r²SCAN+rVV10": -0.15, "optB88-vdW": -0.23, "RPBE": -0.16, "range": "0.08 eV, 43% of their mean size (0.08 eV without RPBE)", "signs": "agree"}, "in_rev-vdW-DF2": {"bonded": "O to 3 Ru", "bonded_on_the_clean_face": "O to 3 Ru", "bonds_to_the_slab_Å": {"O5–Ru(s)": [2.15, 2.17, 2.18]}, "own_bonds_Å": {"C1–H2": 1.1, "C1–H3": 1.1, "C1–H4": 1.1, "C1–O5": 1.44}, "bader_charge_e": -0.43, "bader_charges_e": {"C1": 0.45, "H2": 0.04, "H3": 0.05, "H4": 0.06, "O5": -1.02}, "work_function_eV": {"the_layer_alone": 5.59, "with_it": 5.37}, "wavenumbers_cm-1": "89 92 144 287 294 323 973 1123 1127 1405 1423 1427 2927 3018 3019", "to_the_nearest_spectators_Å": ["H3–O(l) 2.88", "H4–O(l) 2.90"], "structure_Å": "C1 0.00 0.00 2.85; H2 0.83 -0.55 3.31; H3 -0.96 -0.42 3.17; H4 0.06 1.07 3.11; O5 0.10 -0.12 1.42; Ru(s) 0.13 -1.70 -0.08; Ru(s) -1.17 0.61 -0.16; Ru(s) 1.47 0.58 -0.12; O(l) -3.40 -0.63 1.64; O(l) -1.28 3.18 1.64"}, "notes": ["Some of the clean face's values are from a cell of another width."], "run_times": ["a search for a fragment's layers with the learned potential PET-MAD (212 atoms): 6,185 s on 16 vCPUs (AMD EPYC).", "anneals by molecular dynamics, and relaxations with a learned potential, and not DFT (128 atoms): 89 s on one shared H100.", "relaxations with a learned potential, and not DFT, 2 runs (128 to 133 atoms): 2 s each on one shared H100.", "rev-vdW-DF2 relaxation of a slab in our DFT code, 8 runs (128 to 133 atoms): 179 to 1,235 s each on 16 vCPUs (AMD EPYC, Intel Xeon).", "a run of our DFT code that needed more memory (128 atoms): 363 s on 16 vCPUs (AMD EPYC).", "rev-vdW-DF2 single point on a slab in our DFT code, with a search for lower electronic states (128 atoms): 447 s on 32 vCPUs (AMD EPYC).", "a search for a fragment's poses with the learned potential PET-MAD (105 atoms): 223 s on 16 vCPUs (Intel Xeon).", "a search for a fragment's poses among spectators with the learned potential PET-MAD (133 atoms): 475 s on 16 vCPUs (AMD EPYC).", "rev-vdW-DF2 single point on a slab in our DFT code, with a search for lower electronic states, 3 runs (128 to 133 atoms): 69 to 1,910 s each on 16 vCPUs (AMD EPYC, Intel Xeon).", "r²SCAN+rVV10 single point on a slab in our DFT code, with a search for lower electronic states, 2 runs (128 to 133 atoms): 574 to 672 s each on 16 vCPUs (Intel Xeon).", "optB88-vdW single point on a slab in our DFT code, with a search for lower electronic states, 2 runs (128 to 133 atoms): 126 to 141 s each on 16 vCPUs (AMD EPYC).", "RPBE single point on a slab in our DFT code, with a search for lower electronic states, 2 runs (128 to 133 atoms): 111 to 119 s each on 16 vCPUs (AMD EPYC).", "rev-vdW-DF2 force constants of an adsorbate by finite differences in our DFT code (133 atoms): 1,652 s on 16 vCPUs (Intel Xeon)."]}